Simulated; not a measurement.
{"formula": "PtSO4", "space_group": "Ibam", "property": "band gap", "method": {"name": "HSE06, without phonons or spin–orbit coupling, but for the values that name the coupling", "program": "dft", "known_error": "We have no test on such crystals, and in our tests on nine compounds of Pd, Pt or Ir without moments, none an oxide, fluoride or chloride, HSE06 missed the measured gap by 0.3 eV on average, either way."}, "notes": ["If this gap lies between the filled and the empty d levels of Pt, excitations within that shell can absorb light far below it.", "The change that spin–orbit coupling makes to the gap is from HSE06 made self-consistent with it.", "Coordinates of k are in the reciprocal axes of the conventional cell."], "caution": "The crystal's structure or ground state is in some doubt; see the notes after the results.", "structure": {"cell": {"a": 4.067, "b": 8.272, "c": 8.808}, "sites": [["Pt", "4c", 0, 0, 0], ["S", "4b", 0.5, 0, 0.25], ["O", "16k", 0.2057, 0.3904, 0.155]], "relaxed_in": "r²SCAN+rVV10", "starting_structure": "a calculated one from the Open Quantum Materials Database"}, "values": {"band_gap_eV": 3.11, "gap_type": "indirect", "valence_top_at": "zone-boundary point k = (0.5, 0.5, 0)", "conduction_bottom_at": "Γ", "least_direct_gap_eV": 3.17, "least_direct_gap_at": "zone-boundary point k = (0, 0, 1)", "band_gap_with_spin_orbit_eV": 3.09, "least_direct_gap_with_spin_orbit_eV": 3.15}, "ground_state": {"method": "r²SCAN+rVV10", "program": "dft", "energy_above_hull_meV_per_atom": 13, "band_gap_eV": 1.64, "band_gap_with_spin_orbit_eV": 1.59, "magnetic_order": "none"}, "notes_on_the_results": {"notes": ["The remaining notes are on the crystal's structure and ground state.", "The crystal lies 13 meV per atom above another structure of this formula, one from OQMD in space group P4_2/m."]}, "run_times": {"this_property": ["HSE06 single point with band energies (12 atoms, 81 k-points, bands at 7 k-points): 14 s on 16 vCPUs (AMD EPYC).", "HSE06 single point (12 atoms, 24 k-points): 9 s on 16 vCPUs (Intel Xeon).", "HSE06+SOC single point (12 atoms, 24 k-points): 36 s on 16 vCPUs (AMD EPYC).", "Together these used 16 vCPU-minutes."]}}